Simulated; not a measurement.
{"formula": "AgCo2GaF8", "space_group": "C2/m", "property": "Bader charges", "method": {"name": "r²SCAN+U (U = 2.3 eV on Co), with Bader's analysis of the density", "program": "our DFT code", "known_error": "In our tests on over 100 crystals, our DFT code's and VASP's mean charges of an element differed by 0.01 e in the median, and by about 0.3 e at most, in perchlorates, where our DFT code's match a calculation with all the electrons."}, "notes": ["A Bader charge is not an oxidation state: in a salt it's usually smaller, and in an alloy it also counts how the atoms share the space.", "Our own script averages the atoms' charges, and gives any maximum of the density on a bond between two like atoms of a non-metal or metalloid to those atoms.", "The remaining notes are on the crystal's structure and ground state.", "In our tests on five chlorides and bromides, the gap in r²SCAN with a U was up to 1.5 eV too narrow. We have tested no fluoride, whose gap may be several eV too narrow.", "r²SCAN+U can choose the wrong magnetic order, or give one to a crystal that really has none.", "With a U, an order of the d orbitals can distort a crystal far more than it really does."], "structure": {"cell": {"a": 6.673, "b": 6.845, "c": 6.606, "beta": 90.35}, "sites": [["Ag", "2a", 0, 0, 0], ["Co", "4i", 0.4992, 0, 0.2511], ["Ga", "2c", 0, 0, 0.5], ["F", "4g", 0, 0.3266, 0], ["F", "4h", 0, 0.2864, 0.5], ["F", "4i", 0.2021, 0, 0.6989], ["F", "4i", 0.2027, 0, 0.3039]], "relaxed_in": "r²SCAN+U (U = 2.3 eV on Co)", "starting_structure": "a calculated one from the Alexandria database"}, "values": {"mean_charges_e": {"Ag": 0.8, "Co": 1.57, "Ga": 2.22, "F": -0.77}, "mean_basin_volumes_Å3": {"Ag": 18.2, "Co": 10.0, "Ga": 6.5, "F": 13.3}}, "ground_state": {"method": "r²SCAN+U", "program": "our DFT code", "energy_above_hull_meV_per_atom": 75, "magnetic_order": "antiferromagnetic"}, "notes_on_the_results": {"notes": ["The remaining notes are on the crystal's structure and ground state.", "The crystal's structure is within 0.1 Å of space group Cmmm.", "The crystal's relaxation began in space group Cmmm with 12 atoms in the primitive cell, and didn't keep that symmetry."]}, "run_times": {"this_property": ["Our DFT code, r²SCAN+U single point with Bader charges (12 atoms, 256 k-points, spin-polarised): 46 s on 16 vCPUs (AMD EPYC)."]}}